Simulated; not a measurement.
{"series": "Loss of L from PtL2 as a neutral molecule, in the gas", "what_changes": "the ligand L", "about": "These values are gathered from the members' own records, and the series may have further members that aren't given here. A pair of members is compared in the methods that have both. The methods disagree on it if two put it in opposite orders, each by more than any stated margin, and it's otherwise too close to tell if one is within that margin. Signs are counted likewise. A percentage is null where the mean size is within the margin. Agreement between methods doesn't show that they're right.", "quantities": [{"quantity": "the reaction's enthalpy at 298 K, in kJ/mol", "methods_and_checks": ["Single points, in Gaussian bases, on PBE0-D3(BJ) structures, with shared vibrational and spin–orbit terms. CCSD(T) is in a triple-zeta basis, with MP2's correction to quadruple zeta. A member may never have been made. The check that follows covers only the members that are marked as within it. On 25 measured binding enthalpies of neutral ligands (mostly CO on transition metals, and amines and ethers on group 13), ωB97M-V is off by a mean of 13 kJ/mol (12%), and misses the marks that were set beforehand."], "members": [{"member": "Pt(CO)2 (L = CO, carbonyl)", "ωB97M-V": 190.7, "PBE0-D3(BJ)": 213.6, "r²SCAN-D4": 224.0, "ωB97M(2)": 203.1, "CCSD(T)": 191.0}, {"member": "Pt(PF3)2 (L = PF3, trifluorophosphine)", "ωB97M-V": 173.6, "PBE0-D3(BJ)": 188.2, "r²SCAN-D4": 194.4, "ωB97M(2)": 183.4, "CCSD(T)": 172.4}, {"member": "Pt(PMe3)2 (L = PMe3, trimethylphosphine)", "ωB97M-V": 212.4, "PBE0-D3(BJ)": 221.4, "r²SCAN-D4": 220.3, "ωB97M(2)": 224.5, "CCSD(T)": 211.7}], "agreement": {"margin": 4.0, "all methods": {"on_each_member's_sign": {"agree": 3, "disagree": 0}, "on_each_pair's_order": {"agree": 2, "disagree": 0, "too_close_to_tell": 1}}, "PBE0-D3(BJ) against ωB97M-V": {"on_each_member's_sign": {"agree": 3, "disagree": 0}, "on_each_pair's_order": {"agree": 3, "disagree": 0}, "mean_difference": 15.5, "mean_absolute_difference_as_percent_of_the_mean_size": 8.1, "mean_absolute_difference_in_changes_between_members_as_percent_of_their_mean_size": 35.8}, "r²SCAN-D4 against ωB97M-V": {"on_each_member's_sign": {"agree": 3, "disagree": 0}, "on_each_pair's_order": {"agree": 2, "disagree": 0, "too_close_to_tell": 1}, "mean_difference": 20.7, "mean_absolute_difference_as_percent_of_the_mean_size": 10.8, "mean_absolute_difference_in_changes_between_members_as_percent_of_their_mean_size": 65.5}, "ωB97M(2) against ωB97M-V": {"on_each_member's_sign": {"agree": 3, "disagree": 0}, "on_each_pair's_order": {"agree": 3, "disagree": 0}, "mean_difference": 11.4, "mean_absolute_difference_as_percent_of_the_mean_size": 5.9, "mean_absolute_difference_in_changes_between_members_as_percent_of_their_mean_size": 6.7}, "CCSD(T) against ωB97M-V": {"on_each_member's_sign": {"agree": 3, "disagree": 0}, "on_each_pair's_order": {"agree": 3, "disagree": 0}, "mean_difference": -0.533, "mean_absolute_difference_as_percent_of_the_mean_size": 0.4, "mean_absolute_difference_in_changes_between_members_as_percent_of_their_mean_size": 3.9}}}, {"quantity": "the length of the bond that breaks, in Å", "methods_and_checks": ["Relaxed in PBE0-D3(BJ), in the DFT code. On 33 measured gas-phase bond lengths, PBE0-D3(BJ) is off by a mean of 0.009 Å (0.5%), and passes the marks that were set beforehand."], "members": [{"member": "Pt(CO)2 (L = CO, carbonyl)", "PBE0-D3(BJ)": 1.888}, {"member": "Pt(PF3)2 (L = PF3, trifluorophosphine)", "PBE0-D3(BJ)": 2.175}, {"member": "Pt(PMe3)2 (L = PMe3, trimethylphosphine)", "PBE0-D3(BJ)": 2.228}]}]}